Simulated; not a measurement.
{"formula": "CsLaSiO4", "space_group": "P2_1/m", "property": "Bader charges", "method": {"name": "r²SCAN, with Bader's analysis of the density", "program": "our DFT code", "known_error": "In our tests on over 100 crystals, our DFT code's and VASP's mean charges of an element differed by 0.01 e in the median, and by about 0.3 e at most, in perchlorates, where our DFT code's match a calculation with all the electrons."}, "notes": ["A Bader charge is not an oxidation state: in a salt it's usually smaller, and in an alloy it also counts how the atoms share the space.", "Our own script averages the atoms' charges, and gives any maximum of the density on a bond between two like atoms of a non-metal or metalloid to those atoms.", "The remaining notes are on the crystal's structure and ground state.", "The gap in r²SCAN is typically 20 to 30% too narrow, by our tests."], "structure": {"cell": {"a": 5.922, "b": 5.742, "c": 8.037, "beta": 106.81}, "sites": [["Cs", "2e", 0.2121, 0.25, 0.4328], ["La", "2e", 0.2651, 0.25, 0.9498], ["Si", "2e", 0.7289, 0.25, 0.8425], ["O", "2e", 0.8965, 0.25, 0.7146], ["O", "2e", 0.9054, 0.25, 0.0424], ["O", "4f", 0.4481, 0.5253, 0.1779]], "relaxed_in": "r²SCAN", "starting_structure": "a calculated one from the Alexandria database"}, "values": {"mean_charges_e": {"Cs": 0.88, "La": 2.19, "Si": 3.28, "O": -1.59}, "mean_basin_volumes_Å3": {"Cs": 36.7, "La": 19.1, "Si": 2.8, "O": 17.4}}, "ground_state": {"method": "r²SCAN", "program": "our DFT code", "energy_above_hull_meV_per_atom": 26, "magnetic_order": "none"}, "run_times": {"this_property": ["Our DFT code, r²SCAN single point with Bader charges (14 atoms, 160 k-points): 19 s on 16 vCPUs (Intel Xeon)."]}}